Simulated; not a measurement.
{"property": "adsorption energy beyond DFT", "adsorbate": "MoOCl4", "adsorbate_name": "tetrachlorooxomolybdenum", "adsorbate_formula": "Cl4MoO", "surface": "bare monoclinic ZrO₂(-111)", "series": ["Adsorption of compounds of Mo on bare monoclinic ZrO₂(-111), changing the ligands", "Adsorption of MoOCl4 on bare oxides, changing the oxide"], "definition": "The energy of the slab with one adsorbate, less those of the relaxed clean slab and the free adsorbate, so that a negative one means binding. It has no zero-point, thermal or spin–orbit term.", "slab": "The slab was cut from the bulk crystal, with 3 trilayers, of which the lowest is held. Its back is bare and relaxed. Its cell has 72 O and 36 Zr, and one adsorbate on one side, which is 0.75 per nm².", "structures": "A value beyond DFT is from single points on r²SCAN+rVV10's lattice and structures, and not at its own minimum. The structure with the adsorbate is the lowest found in which it stays whole, from poses that learned potentials proposed. Its Mo is bonded to 1 O of the surface; 2 of its Cl are each bonded to 1 Zr of the surface.", "methods": {"RPA": "Exact exchange and the RPA's correlation on PBEsol's orbitals, with PAW, cutoffs of 570 eV for the orbitals and 200 eV for the response, and the DFT code's own corrections for that cutoff and for the mesh. It takes the whole slab, without spin, in a cell 24 Å high, with the Γ point, and the free adsorbate in a box. rSE adds renormalised single excitations.", "the functionals": "Plane-wave PAW DFT, with a dipole correction and Gaussian smearing of 0.01 eV, extrapolated to none. r²SCAN+rVV10 relaxed the slabs at a cutoff of 570 eV with the Γ point. rev-vdW-DF2, RPBE-D3, HSE06-D3 and ωB97M-V are self-consistent single points on those structures, at 510 eV (570 for ωB97M-V). D3 is the dftd3 library's, with zero damping for RPBE and Becke–Johnson damping for HSE06. The free adsorbate is in a box, at Γ. The DFT code's cutoffs are the middle of a smooth edge, and its single points have its search for lower electronic states. The slab's runs have no spin, and that with the adsorbate was tested for a magnetic state."}, "known_errors": {"beyond DFT": "This sort of face and adsorbate is unchecked against measurements. Against 13 measured energies of small molecules on bare TiO₂, RPA+rSE erred by 0.23 eV (29%) on average, nearly all by binding too strongly, which missed our marks; RPA erred by 0.06 eV (8%) on average, which met our marks; r²SCAN+rVV10 erred by 0.14 eV (18%) in the same cases. rSE can overshoot in bonds to a metal with an empty d shell. In 76 adsorptions on covalent faces, mostly weak ones (with a median of 0.4 eV), correcting a cluster to CCSD(T) moved RPA+rSE by 0.03 eV (6%) on average, and the RPA alone lay 0.09 eV (17%) from the result. In tests of convergence alone, a finer mesh or a higher response cutoff moved the RPA by 0.01 eV (1%) on average.", "the functionals": "Against 25 measured energies of small molecules on bare MgO, TiO₂ and ZnO, r²SCAN+rVV10 passed our check. It missed them by 0.12 eV on average (20% of their mean), always binding too strongly, and changes between like cases by 0.08 eV (23%). The other methods' errors in the energies were 9% in rev-vdW-DF2, 17% in RPBE-D3, 24% in HSE06-D3 and 19% in ωB97M-V. None of those adsorbates had Cl or Mo, so this case counts as unchecked. In 76 adsorptions of molecules on silicon and, less often, its oxide and nitride, mostly weak ones, the mean differences from our values corrected to CCSD(T) were 8% (0.05 eV) for r²SCAN+rVV10, 10% for rev-vdW-DF2, 12% for ωB97M-V, 15% for RPBE-D3 and 17% for HSE06-D3. In 70 random cases, two searches that were at least as thorough as this one differed by over 0.05 eV in five (by up to 1.2 eV, or about 50%), and in a sixth only one of them found a minimum with the molecule whole. So a lower structure is missed in a few per cent or more. In 25 cases, 1.3 to 2 times the area moved the energy by 0.02 eV on average (1%), and 0.19 at most. In 27 cases on nine crystalline faces, a slab half as thick again moved it by 0.01 eV on average (1%) and 0.08 at most, but on rutile TiO₂(110) the thickness moved it by up to 0.3 eV (12%)."}, "doubts": ["Some of these results are doubtful; see the notes after them."], "adsorption_energy_eV": {"RPA+rSE": -3.05, "RPA": -2.91, "r²SCAN+rVV10": -3.04, "rev-vdW-DF2": -2.61, "RPBE-D3": -2.7, "HSE06-D3": -3.43, "ωB97M-V": -3.26}, "agreement": "All the methods agree on the sign.", "parts_of_RPA+rSE_eV": {"without_correlation": -1.83, "RPA_correlation": -1.08, "single_excitations": -0.14}, "structure": {"about": "In Å, from the slab's nearest atom, with z along the outward normal.", "cell_ang": [[11.97, 0.0, 0.0], [-4.981, 11.115, 0.0], [0.0, 0.0, 30.0]], "adsorbate": ["Mo 0.37 0.17 1.79", "O 2.01 -0.12 1.87", "Cl -2.21 0.93 1.55", "Cl 0.93 2.62 1.19", "Cl -0.39 -1.91 2.34", "Cl 0.04 1.08 3.86"], "nearest_atoms_of_the_slab": ["O 0.00 0.00 0.00", "Zr -1.95 0.84 -0.99", "Zr 1.39 2.95 -1.43", "O 2.69 -1.09 -0.63", "O -3.01 2.73 -0.65", "O -0.63 2.35 -1.35", "O 3.39 2.53 -0.76", "O -3.02 -1.18 -0.71", "O 0.24 4.75 -1.23", "O -0.35 -2.58 -1.14", "Zr 3.90 0.51 -1.28", "Zr 0.91 -1.05 -1.72", "O 1.81 0.95 -2.06"]}, "notes_on_the_results": {"doubts": ["It counts as whole, but has 1 Mo–Cl bond stretched by over 18%, and so has gone part of the way to a reaction."]}, "run_times": ["the RPA on PBEsol's orbitals, in the DFT code (114 atoms): 74 s on one H100.", "the RPA on PBEsol's orbitals, in the DFT code (108 atoms): 74 s on one H200.", "the RPA on PBEsol's orbitals, for the free adsorbate, in the DFT code (6 atoms): 27 s on one H200."]}